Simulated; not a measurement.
{"formula": "Li14P2O3N6", "space_group": "P-3", "property": "phonon spectrum", "method": {"name": "harmonic phonons by finite displacements in r²SCAN", "program": "The DFT code for the forces and phonopy 4.13 for the interpolation, with our own scripts for the force constants and sums", "known_error": "In our tests of r²SCAN on insulators without moments, the highest optical frequency at Γ, without any longitudinal shift, was typically 1.3% from the measured one (91 crystals) and the entropy at 298 K 1.2% (62), with nine in ten within about 6 and 4%, but one soft polar mode was 30% too low."}, "notes": ["The force constants are from frozen waves at 4 distinct wavevectors, on a superlattice that is at least 11 Å across.", "The LO–TO splitting is from Born charges and ε∞ found by perturbation theory with r²SCAN.", "The optical frequencies at Γ are without the shift of the longitudinal modes.", "The sums over the modes are given whether or not the crystal survives to each temperature, and leave out anharmonicity and thermal expansion.", "An instability between the calculated wavevectors could be missed, as could a weak one to a uniform strain.", "The Debye temperature is that of a Debye spectrum with the same mean frequency, and can lie far from the usual one, which rests on the sound waves.", "The dispersion's lines are in the reciprocal axes of the conventional cell, and run from Γ up to the wave that doubles the primitive cell. A point with * is interpolated, which is least sure for the lowest branches, and can make a real mode imaginary. At ζ = 0 the longitudinal modes have their shift for that direction.", "The remaining notes are on the crystal's structure and ground state.", "The gap in r²SCAN is typically 20 to 30% too narrow, by our tests."], "structure": {"cell": {"a": 5.633, "c": 7.966}, "sites": [["Li", "2c", 0, 0, 0.2503], ["Li", "6g", 0.0452, 0.3526, 0.0893], ["Li", "6g", 0.0809, 0.7035, 0.4087], ["P", "2d", "1/3", "2/3", 0.7274], ["O", "1a", 0, 0, 0], ["O", "2d", "1/3", "2/3", 0.9472], ["N", "6g", 0.0698, 0.694, 0.6748]], "relaxed_in": "r²SCAN", "starting_structure": "a calculated one from the Materials Project"}, "values": {"has_imaginary_modes": false, "highest_frequency_cm-1": 1063, "optical_frequencies_at_gamma_cm-1": [195, 195, 220, 220, 245, 265, 282, 282, 293, 293, 308, 314, 314, 321, 321, 324, 324, 330, 345, 366, 366, 371, 377, 393, 396, 396, 403, 403, 409, 409, 413, 430, 441, 441, 449, 460, 460, 481, 481, 489, 521, 521, 524, 527, 529, 529, 550, 554, 556, 556, 568, 568, 568, 584, 591, 591, 612, 612, 624, 632, 642, 642, 667, 674, 674, 729, 929, 935, 956, 956, 965, 965], "highest_longitudinal_frequency_at_gamma_cm-1": 1063, "frequencies_at_zone_boundary_cm-1": {"A": [116, 116, 120, 120, 163, 183, 232, 232, 275, 279, 279, 282, 298, 298, 313, 313, 318, 322, 322, 339, 342, 342, 353, 353, 367, 383, 395, 395, 396, 396, 413, 432, 432, 435, 435, 446, 452, 463, 470, 470, 481, 481, 487, 494, 510, 510, 527, 527, 534, 541, 541, 563, 572, 572, 588, 596, 598, 598, 598, 608, 608, 624, 626, 654, 654, 668, 668, 738, 781, 939, 940, 956, 956, 965, 965], "L": [164, 175, 186, 188, 214, 232, 234, 238, 248, 252, 260, 277, 283, 291, 298, 306, 308, 322, 325, 334, 342, 348, 352, 362, 366, 377, 381, 383, 396, 402, 408, 411, 425, 443, 444, 444, 455, 455, 461, 473, 473, 483, 488, 506, 514, 523, 524, 528, 529, 544, 546, 554, 556, 567, 571, 579, 579, 584, 600, 605, 613, 623, 624, 642, 659, 669, 681, 708, 714, 933, 941, 970, 989, 1008, 1036], "M": [165, 172, 187, 194, 212, 228, 233, 240, 248, 254, 268, 273, 278, 286, 294, 301, 316, 324, 327, 338, 338, 352, 357, 365, 369, 371, 376, 399, 401, 408, 410, 411, 413, 427, 430, 444, 454, 462, 468, 473, 474, 486, 495, 517, 517, 519, 522, 525, 530, 538, 540, 550, 561, 564, 571, 579, 582, 589, 594, 606, 615, 615, 623, 645, 653, 670, 678, 714, 714, 934, 939, 969, 985, 1010, 1043]}, "dispersion_cm-1": {"(ζ, 0, 0)": {"ζ = 0": [0, 0, 0, 195, 195, 220, 226, 245, 265, 282, 282, 293, 296, 308, 314, 314, 321, 324, 324, 329, 330, 345, 366, 366, 371, 377, 393, 396, 403, 403, 404, 409, 413, 430, 441, 441, 441, 449, 460, 466, 481, 481, 489, 521, 521, 524, 527, 529, 550, 554, 556, 556, 560, 568, 568, 583, 584, 591, 612, 612, 624, 629, 632, 642, 660, 667, 674, 674, 729, 929, 935, 956, 956, 965, 1063], "ζ = 1/4*": [91, 104, 150, 201, 206, 215, 234, 251, 260, 266, 269, 281, 297, 299, 301, 304, 318, 323, 327, 334, 345, 348, 355, 359, 366, 377, 382, 388, 397, 405, 407, 413, 420, 428, 434, 444, 448, 457, 467, 470, 482, 485, 495, 508, 515, 522, 526, 529, 534, 540, 548, 557, 562, 572, 575, 580, 586, 592, 595, 609, 615, 626, 629, 646, 656, 658, 677, 695, 726, 931, 936, 962, 973, 986, 1056], "ζ = 1/2": [165, 172, 187, 194, 212, 228, 233, 240, 248, 254, 268, 273, 278, 286, 294, 301, 316, 324, 327, 338, 338, 352, 357, 365, 369, 371, 376, 399, 401, 408, 410, 411, 413, 427, 430, 444, 454, 462, 468, 473, 474, 486, 495, 517, 517, 519, 522, 525, 530, 538, 540, 550, 561, 564, 571, 579, 582, 589, 594, 606, 615, 615, 623, 645, 653, 670, 678, 714, 714, 934, 939, 969, 985, 1010, 1043]}, "(ζ, ζ, 0)": {"ζ = 0": [0, 0, 0, 195, 195, 220, 226, 245, 265, 282, 282, 293, 296, 308, 314, 314, 321, 324, 324, 329, 330, 345, 366, 366, 371, 377, 393, 396, 403, 403, 404, 409, 413, 430, 441, 441, 441, 449, 460, 466, 481, 481, 489, 521, 521, 524, 527, 529, 550, 554, 556, 556, 560, 568, 568, 583, 584, 591, 612, 612, 624, 629, 632, 642, 660, 667, 674, 674, 729, 929, 935, 956, 956, 965, 1063], "ζ = 1/3*": [177, 190, 190, 214, 214, 225, 240, 240, 240, 254, 262, 262, 273, 277, 290, 290, 315, 317, 317, 346, 351, 351, 360, 365, 365, 371, 371, 396, 406, 406, 408, 417, 417, 438, 439, 439, 457, 461, 461, 479, 479, 484, 488, 512, 512, 517, 526, 526, 529, 540, 540, 552, 553, 553, 577, 583, 583, 583, 595, 595, 621, 627, 629, 629, 663, 663, 676, 711, 711, 939, 939, 983, 997, 997, 1036], "ζ = 1/2": [165, 172, 187, 194, 212, 228, 233, 240, 248, 254, 268, 273, 278, 286, 294, 301, 316, 324, 327, 338, 338, 352, 357, 365, 369, 371, 376, 399, 401, 408, 410, 411, 413, 427, 430, 444, 454, 462, 468, 473, 474, 486, 495, 517, 517, 519, 522, 525, 530, 538, 540, 550, 561, 564, 571, 579, 582, 589, 594, 606, 615, 615, 623, 645, 653, 670, 678, 714, 714, 934, 939, 969, 985, 1010, 1043]}, "(0, 0, ζ)": {"ζ = 0": [0, 0, 0, 195, 195, 220, 220, 245, 266, 282, 282, 293, 293, 308, 314, 314, 321, 321, 324, 324, 330, 345, 366, 366, 371, 381, 396, 396, 399, 403, 403, 409, 409, 413, 441, 441, 449, 460, 460, 477, 481, 481, 489, 521, 521, 524, 528, 529, 529, 550, 556, 556, 568, 568, 568, 569, 591, 591, 612, 612, 624, 626, 642, 642, 646, 674, 674, 729, 783, 935, 944, 956, 956, 965, 965], "ζ = 1/4*": [61, 61, 90, 168, 168, 229, 229, 230, 269, 280, 280, 293, 296, 296, 311, 311, 322, 322, 325, 331, 331, 340, 363, 363, 368, 383, 395, 395, 398, 398, 410, 419, 419, 421, 441, 441, 452, 465, 465, 477, 480, 480, 490, 500, 516, 516, 528, 528, 537, 545, 545, 553, 574, 574, 575, 581, 592, 592, 611, 611, 618, 624, 637, 647, 647, 672, 672, 734, 782, 937, 943, 956, 956, 965, 965], "ζ = 1/2": [116, 116, 120, 120, 163, 183, 232, 232, 275, 279, 279, 282, 298, 298, 313, 313, 318, 322, 322, 339, 342, 342, 353, 353, 367, 383, 395, 395, 396, 396, 413, 432, 432, 435, 435, 446, 452, 463, 470, 470, 481, 481, 487, 494, 510, 510, 527, 527, 534, 541, 541, 563, 572, 572, 588, 596, 598, 598, 598, 608, 608, 624, 626, 654, 654, 668, 668, 738, 781, 939, 940, 956, 956, 965, 965]}}, "density_of_states": {"bin_width_cm-1": 100, "percent_of_modes": [0, 5, 14, 19, 19, 21, 11, 3, 0, 6, 2]}, "mean_frequency_cm-1": 478, "mean_frequency_by_element_cm-1": {"Li": 447, "P": 553, "O": 396, "N": 567}, "debye_temperature_of_the_mean_frequency_K": 918, "widest_gap_cm-1": 146, "branch_groups": [{"branches": 69, "range_cm-1": [0, 783], "kinetic_energy_percent": {"Li": 61, "N": 20, "O": 13}}, {"branches": 2, "range_cm-1": [929, 944], "kinetic_energy_percent": {"N": 90}}, {"branches": 4, "range_cm-1": [956, 1063], "kinetic_energy_percent": {"N": 61, "P": 37}}], "zero_point_energy_meV_per_atom": 89.0, "vibrational_free_energy_meV_per_atom": {"50 K": 89, "100 K": 89, "200 K": 85, "298 K": 76, "600 K": 16, "1000 K": -115}, "vibrational_entropy_J_per_K_mol_atoms": {"50 K": 0.1, "100 K": 1.3, "200 K": 6.1, "298 K": 11.7, "600 K": 25.4, "1000 K": 37.2}, "isochoric_heat_capacity_J_per_K_mol_atoms": {"50 K": 0.5, "100 K": 3.4, "200 K": 11.3, "298 K": 16.4, "600 K": 22.1, "1000 K": 23.8}, "isochoric_specific_heat_at_298_K_J_per_g_K": 1.4, "mean_on_site_force_constant_N_per_m": {"Li": 90, "P": 734, "O": 166, "N": 324}, "rms_displacement_along_one_axis_at_298_K_Å": {"Li": 0.1, "P": 0.058, "O": 0.076, "N": 0.071}, "rms_displacement_along_one_axis_at_0_K_Å": {"Li": 0.079, "P": 0.039, "O": 0.056, "N": 0.053}, "rms_displacement_by_axis_at_298_K_Å": {"Li": {"c": 0.098, "perpendicular to c": 0.101}, "P": {"c": 0.061, "perpendicular to c": 0.056}, "O": {"c": 0.069, "perpendicular to c": 0.079}, "N": {"c": 0.075, "perpendicular to c": 0.069}}}, "ground_state": {"method": "r²SCAN", "program": "dft", "energy_above_hull_meV_per_atom": 0, "magnetic_order": "none"}, "notes_on_the_results": {"notes": ["The zone's boundary is listed only where a wave doubles the cell. The softest mode there has 42% of its kinetic energy on N, 29% on Li and 27% on P, and moves the atoms mostly perpendicular to c."]}, "run_times": {"this_property": ["r²SCAN single point (25 atoms, 4×4×4 k-mesh): 7 s on 4 vCPUs (AMD EPYC).", "r²SCAN single point, 117 runs: from 4 s (25 atoms, 4×4×4 k-mesh) to 15 s (50 atoms, 32 k-points) on 16 vCPUs (AMD EPYC), summing to 20 min.", "r²SCAN DFPT permittivity and Born charges with their ground state (25 atoms, 48 k-points, further k-points of its own for the field's response): 10 s on 16 vCPUs (AMD EPYC).", "phonopy, phonon spectrum and thermal properties from given force constants (25 atoms): 9 s on 4 vCPUs (AMD EPYC).", "phonopy, phonon density of states from given force constants (25 atoms): 5 s on 4 vCPUs (AMD EPYC).", "phonopy, phonon dispersion from given force constants (25 atoms): 1 s on 4 vCPUs (AMD EPYC).", "Together these used 5.4 vCPU-hours."]}}